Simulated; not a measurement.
{"formula": "NaPO3", "space_group": "P-1", "property": "point defect", "of": {"defect": "interstitial H"}, "method": {"name": "r²SCAN supercell at one k-point, searched from several starting structures in PBEsol, corrected for its size, and set against HSE06's band edges", "program": "VASP 6.6.1, with our DFT code for the band edges and the permittivity, and pydefect 0.10.1 for the correction"}, "notes": ["Charges from +1 to −1 were calculated, in a supercell of 90 atoms whose images lie 10.0 Å apart. There, at one mean-value k-point, away from Γ, VASP relaxed eleven defect structures with PBEsol, and then, with r²SCAN, the best at each charge that the defect held. A relaxation stops, often at its first step in the second functional, once it is predicted to gain under 4 meV more in the first or 8 meV in the second, and that gain is counted. One that runs out of steps may have up to 50 meV left. The size correction (after Kumagai and Oba) uses a static permittivity of 4.6 to 5.8 by axis.", "Only its likeliest places were calculated, so a lower one may have been missed. Only the nearest neighbours are listed, so longer bonds may be left out. HSE06 often makes so wide a gap too narrow, by a few tenths of an eV or, in the widest, by over 2 eV, so levels may lie further from one edge or both than is given, and one just inside the true gap may be missed. The edges' error also passes into the formation energies of charged states, and of those with a shallow or localised carrier.", "The remaining notes are on the crystal's structure and ground state.", "The gap in r²SCAN is typically 20 to 30% too narrow, by our tests."], "caution": "Some of these results are doubtful; see the notes after them.", "structure": {"cell": {"a": 7.017, "b": 7.066, "c": 7.832, "alpha": 93.61, "beta": 103.12, "gamma": 90.01}, "sites": [["Na", "2i", 0.0551, 0.2516, 0.2799], ["Na", "2i", 0.256, 0.4769, 0.0148], ["Na", "2i", 0.4215, 0.7434, 0.7017], ["P", "2i", 0.0405, 0.7369, 0.3187], ["P", "2i", 0.2806, 0.9461, 0.1162], ["P", "2i", 0.3792, 0.2644, 0.6784], ["O", "2i", 0.0431, 0.5623, 0.2016], ["O", "2i", 0.1271, 0.7334, 0.5099], ["O", "2i", 0.132, 0.9133, 0.2424], ["O", "2i", 0.1772, 0.1839, 0.7105], ["O", "2i", 0.2424, 0.8062, 0.962], ["O", "2i", 0.2755, 0.1541, 0.0956], ["O", "2i", 0.3658, 0.2694, 0.4873], ["O", "2i", 0.4415, 0.4381, 0.7968], ["O", "2i", 0.4893, 0.9124, 0.247]], "relaxed_in": "r²SCAN", "starting_structure": "a calculated one from the Materials Project"}, "values": {"host_band_gap_eV": 7.2, "stable_charges": null, "transition_levels": [{"charges": "+1/0", "above_valence_band_eV": null, "below_conduction_band_eV": null}, {"charges": "0/-1", "above_valence_band_eV": null, "below_conduction_band_eV": null}], "formation_energy_with_fermi_level_at_valence_band_top_eV": {"+1": -2.08, "0": null, "-1": 6.37}, "formation_energy_with_fermi_level_in_mid_gap_eV": null, "growth_for_these_energies": {"favours_the_defect": "most", "chemical_potentials_from_elements_at_0_K_eV": {"H": -0.71}, "in_equilibrium_with": ["H₂ gas at 1000 K and 1 bar"]}, "unpaired_electrons": {"+1": 0, "0": 1, "-1": 0}}, "ground_state": {"method": "r²SCAN", "program": "our DFT code", "energy_above_hull_meV_per_atom": 0, "magnetic_order": "none"}, "notes_on_the_results": {"notes": ["Aligned by the mean electrostatic potential, HSE06's valence-band top lies 0.85 eV below r²SCAN's, and its conduction-band bottom 0.33 eV above r²SCAN's, whose gap is 6.02 eV with the supercell's settings. Unless it is said below, a deep level stays put while those edges move, so its depth changes by that edge's shift.", "At a charge of +1, it has 1 O at 1.10 Å. At a charge of −1, it has 1 P at 1.41 Å, and one P atom has moved 0.8 Å towards it. At a charge of 0 the defect has the localised electron. 35% of its orbital is on one P, with 48% in all on three O nearby. The P's 4 bonds to O, of 1.48 to 1.59 Å, lengthen by between 0.02 and 0.25 Å. The P moves 0.25 Å relative to those neighbours. A bond breaks between one H and one O, which part from 1.10 to 1.72 Å.", "The following capture's numbers are only for information, and aren't settled, since the energy of one of its two charges isn't. At a charge of 0 the defect can capture a hole from the valence-band top, which frees 4.20 eV. The atoms then move, by 5.5 amu^½ Å in mass-weighted distance, and give 3.44 eV to phonons, so the emission peaks at 0.76 eV. Of that relaxation, 0.44 eV is the correction for the cell's size, mostly for the ions' polarisation beyond it. The motion and its forces are only those within the cell. By the forces that set off that motion, the phonons' mean energy is 68 meV, and so the Huang–Rhys factor is 50. That makes the band 1.14 eV wide at half its height in the cold, and 1.23 eV at 300 K. The two states' parabolas cross 0.04 eV up, which is the classical barrier to capture without light. Any error in HSE06's gap passes into these energies.", "At a charge of 0 the electron is loosely trapped. In our tests such ones came out up to 1.1 eV deeper than in HSE06, so that charge's energy and levels aren't settled. That charge may be the lowest in mid-gap, so the energy there isn't settled.", "These numbers aren't settled, and are only for information. The charges that came out stable are +1, 0 and −1. With the Fermi level at the valence-band top, the formation energy came out at 2.12 eV at a charge of 0. A localised carrier's energy is from an orbital of the distorted cell without it, and moves with its band edge from r²SCAN to HSE06. Counted from the valence-band top, the runs put the level (+1/0) at 4.20 eV and the level (0/−1) at 4.25 eV. In mid-gap the formation energy came out at 1.52 eV.", "H₂ is taken as no richer than at 1000 K and 1 bar, and all else is at 0 K. Steam and hydrogen's other gaseous compounds are counted only as solids at 0 K, so in a crystal that hydrogen reduces easily the true formation energy is higher. With the Fermi level less than 2.08 eV above the valence-band top, or less than 0.83 eV below the conduction-band bottom, its energy is below zero, so it would form until it had pushed the Fermi level back."], "on_the_method": {"known_error": "This sort of defect wasn't checked systematically, but donors' levels deeper than 0.1 eV were 0.4 eV from measured ones on average, and anion vacancies' 0.6 eV; formation energies were 0.5 eV off for Schottky and Frenkel pairs, nearly all in halides, and a like calculation of neutral oxygen vacancies was 0.8 eV off."}}, "run_times": {"this_property": ["Our DFT code, r²SCAN single point (30 atoms, 24 k-points): 26 s on 4 vCPUs (Intel Xeon Platinum 8259CL).", "Our DFT code, HSE06 single point with band energies (30 atoms, 18 k-points, bands at 1 k-point): 1.8 min on 16 vCPUs (AMD EPYC).", "Our DFT code, r²SCAN single point with band energies (30 atoms, 48 k-points, bands at 4 k-points): 10 s on 16 vCPUs (AMD EPYC).", "Our DFT code, r²SCAN DFPT Γ-point phonons, permittivity and Born charges with their ground state (30 atoms, 24 k-points, further k-points of its own for the field's response): 53 s on 16 vCPUs (AMD EPYC).", "pydefect, finite-size charge corrections, 18 runs: 2 to 4 s each on 4 vCPUs (AMD EPYC), summing to 53 s.", "Its runs, timed or not, include those on the perfect crystal, and any on an element, but not those behind its hull of competing phases."]}}